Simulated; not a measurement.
{"film": "amorphous In–Ga–Zn oxide (In:Ga:Zn = 3:2:1)", "defect": "one added H", "method": "Plane-wave PAW DFT in VASP 6.6.1, with the potentials In_d, Ga_d_GW, Zn, O and H, at 450 eV, in a periodic amorphous cell of about 72 metal atoms, made self-consistent at the one k-point (¼, ¼, ¼). Each run begins with a rough one in PBEsol, which in a charged cell gives a BRMIX warning, as it starts from neutral atoms. Every run is a single point at a structure that r²SCAN relaxed in our DFT code, in a cell that a learned potential had quenched. A defect's structure is a minimum from a search about one site. It needn't be the lowest there, nor its charge the stable one. The cell has one defect for about 100 O, and a uniform background cancels any charge. Its O are matched to the perfect film's by the least movement, which also names any vacant site, and a distance from the defect is from the nearest of that site and its H. r²SCAN and LAK are meta-GGAs, and HSE06 is a screened hybrid. A shift is a core electron's binding energy, as XPS sees it, less its element's mean in the perfect cell. An initial-state shift has no hole, and is that of the depth of r²SCAN's 1s level, for the metals too. A shift with the hole comes from the cost in total energy of taking an electron from one atom's O 1s, In 3d, Ga 2p or Zn 2p shell and out of the cell, while the valence electrons relax, without spin, and the atoms and the other core electrons are held. That cost less the 1s level's depth is set against its mean over eight O, or two atoms of that metal, drawn at random from the perfect cell, and the difference is added to the initial-state shift. A defect's cell is aligned with the perfect one on the levels of the half of the atoms that lie furthest from the defect. The atoms described are any hydroxyl's O, the nearest metal to any H on metal and, where electrons are trapped, the nearby metal or pair of metals whose spheres gain most s electrons in r²SCAN. Beside an H, those must also match the metals that hold the electrons in our DFT code. If that leaves no O or no metal, the most changed one is added, which is that within 4 Å whose 1s level the defect moves most, up or down. In, Ga and Zn count as bonded to O within 2.65, 2.35 and 2.5 Å, and to H within 2.45, 2.2 and 2.25, and H to O within 1.3.", "film's_making": "The film is modelled by 8 cubic, periodic and stoichiometric cells of 174 atoms, with no surface and no hydrogen of their own. A learned potential cooled each from a melt, at 10 K/ps from 1,900 to 700 K, at no pressure. r²SCAN relaxed the cells to zero pressure, though a cube keeps a shear stress of about 1 GPa, and aged them: it put a vacancy (neutral, and +2) or a proton at each O, or a hydride beside each metal atom, relaxed, undid that and relaxed again, and kept any form that was over 0.04 eV lower with no O–O or metal–metal bond. A wider search can still find lower ones. A sputtered or ALD film isn't made so, and its structure may differ.", "known_errors": "An initial-state shift can have the wrong sign beside a defect: in our first 450 or so defects, r²SCAN's hole added 0.4 to 1.0 eV at a hydroxyl, and took 0.3 to 1.0 eV from a metal with trapped electrons, 0.2 ± 0.1 from a hydride's metal and 0.1 ± 0.2 from an O beside a vacancy. Beside a charged defect that was alone, with no free carriers, the shifts would be roughly 0.2 eV higher for each positive charge and lower for each negative one, which can be 100% of them, and that isn't added. The few drawn atoms leave the zero of the shifts with a hole unsure by about 0.04 eV, or 8% of a shift of 0.5 eV. In five defects' cells, a cutoff of 600 eV or four k-points moved r²SCAN's shifts by at most 0.01 eV, or 2% of their mean size. Between gases, such shifts were within about 5% of those of PySCF with all electrons, though each metal had only two or three gases. No larger cell was tried, and no second code has repeated a film.", "lab_check": "Against hydroxyls' measured O 1s shifts in eight crystalline hydroxides and oxyhydroxides, r²SCAN's were 14% (0.16 eV) off on average, mostly too small, which passes our bar of 25%. LAK's and HSE06's were 12% off. In amorphous InGaZnO₄, ZnGa₂O₄ and ZnAl₂O₄, seven separations of O 1s from a metal's line, less the same in that metal's own oxide, were 92% (0.23 eV) off in r²SCAN, which misses that bar, though the sources themselves scatter by 0.1 to 0.3 eV. The shifts of metal–metal bonds in GaSe and InSe had the right sign and were 33% too small, but are too few for a test. No shift at a vacancy or a hydride was checked.", "series": "XPS shifts: added H atoms in amorphous In–Ga–Zn oxide (In:Ga:Zn = 3:2:1)", "cell": {"name": "cell 5, site 110", "atoms_with_no_defect": "In36 Ga24 Zn12 O102", "side_Å": 12.98, "film's_density_g/cm³": 6.15}, "charge": "−1", "hydrogen_is": "a hydroxyl", "atoms_within_4_Å_of_the_defect_or_described_below,_by_their_numbers_in_this_cell,_xyz_in_Å": "H 174: 0.00 0.00 0.00; O 151: 0.76 -0.53 -0.33; O 148: -0.05 2.36 0.11; Ga 58: 1.61 -1.03 1.38; In 14: -0.25 -1.69 -1.86; O 86: 0.59 -0.03 2.51; In 32: 1.62 1.99 -1.08; O 113: -2.70 0.36 0.76; O 81: -1.53 -2.37 0.30; O 173: -1.57 0.05 -2.55; In 5: 0.12 2.02 2.25; O 159: 2.74 1.32 0.50; O 110: 1.06 -2.72 1.97; In 10: -2.79 -1.44 1.68; O 167: 0.78 1.94 -2.94; Ga 37: -0.97 1.60 -3.39; O 125: 0.46 -3.69 -1.22; O 158: 3.45 -1.14 1.60; O 121: 0.70 -1.35 -3.68; Ga 47: -3.83 0.95 -0.65; In 26: 2.88 2.85 1.97", "about_this_form": ["A wider search in r²SCAN has since found a lower form at this site and charge.", "In r²SCAN this form's highest filled level lies over the conduction edge or within 0.3 eV of it, so in a larger cell the band may take its electrons.", "Its H is bonded as at charge +1, and metals nearby trap the two further electrons. Except in Ga-rich films with no In, such forms nearly always lie over their site's form at +1 in HSE06, even with the Fermi level at the conduction edge."], "atoms": [{"line": "O 1s of atom 151", "is": "a hydroxyl's O", "neighbours_(and_how_many_O_each_metal_has)": "Ga at 1.98 Å (4 O), In at 2.17 Å (6 O); H at 0.978 Å", "from_the_defect_Å": 0.98, "in_the_perfect_film": "Ga at 1.88 Å (4 O), In at 2.09 Å (6 O), In at 2.28 Å (5 O)", "moved_from_there_Å": 0.24, "initial-state_shift_in_r²SCAN_eV": 1.39, "of_which_the_change_from_the_perfect_film_eV": 1.37, "shift_with_the_hole_eV": {"r²SCAN": 2.04, "LAK": 2.14, "HSE06": 2.07}}, {"line": "In 3d of atom 5", "is": "a metal with a share of the trapped electrons", "neighbours": "O at 2.11, 2.12 and 2.17 Å; nearest metal In at 2.90 Å", "from_the_defect_Å": 3.02, "in_the_perfect_film": "O at 2.04, 2.08, 2.10 and 2.12 Å; nearest metal In at 3.15 Å", "moved_from_there_Å": 1.4, "s_electrons_gained_in_r²SCAN": 0.17, "initial-state_shift_in_r²SCAN_eV": 0.1, "of_which_the_change_from_the_perfect_film_eV": -0.14, "shift_with_the_hole_eV": {"r²SCAN": -0.79, "LAK": -0.86, "HSE06": -0.9}}, {"line": "In 3d of atom 26", "is": "a metal with a share of the trapped electrons", "neighbours": "O at 2.08, 2.13, 2.16 and 2.19 Å; nearest metal In at 2.90 Å", "from_the_defect_Å": 4.51, "in_the_perfect_film": "O at 2.04, 2.05, 2.13 and 2.13 Å; nearest metal Ga at 3.27 Å", "moved_from_there_Å": 0.1, "s_electrons_gained_in_r²SCAN": 0.05, "initial-state_shift_in_r²SCAN_eV": 0.31, "of_which_the_change_from_the_perfect_film_eV": -0.12, "shift_with_the_hole_eV": {"r²SCAN": -0.26, "LAK": -0.31, "HSE06": -0.34}}], "other_atoms_within_4_Å": {"columns": "the atom (and its neighbours), its distance from the defect in Å, its initial-state shift in r²SCAN, and the change in that from the perfect film, in eV", "rows": ["O 148 (In3) 2.36 -0.33 -0.20", "Ga 58 (4 O) 2.36 0.18 0.27", "In 14 (6 O) 2.53 0.23 0.20", "O 86 (InGaZn) 2.57 -0.28 -0.28", "In 32 (4 O, was 5 O) 2.78 0.32 0.14", "O 113 (In2Ga, was In3Ga) 2.82 -1.04 -0.95", "O 81 (In3Ga) 2.84 -0.08 -0.12", "O 173 (InGa2) 3.00 -0.09 0.10", "O 159 (In3) 3.08 0.06 0.01", "O 110 (InGaZn) 3.52 -0.03 0.04", "In 10 (5 O) 3.56 -0.53 -0.35", "O 167 (InGaZn) 3.60 0.11 0.10", "Ga 37 (4 O) 3.87 0.05 0.10", "O 125 (In4) 3.91 0.10 0.12", "O 158 (In2GaZn) 3.97 0.22 0.10", "O 121 (In2Ga) 3.98 -0.31 0.08", "Ga 47 (5 O) 4.00 -0.26 -0.36"]}, "initial-state_shifts_in_r²SCAN_of_the_cell's_101_O_other_than_a_hydroxyl's": {"mean_change_from_the_perfect_film_of_the_11_within_4_Å_eV": -0.09, "greatest_eV": {"here": 0.64, "at_the_same_sites_in_the_perfect_film": 0.63}, "number_over_+0.8_eV": {"here": 0, "at_the_same_sites_in_the_perfect_film": 0}}, "rough_addition_to_the_shifts_beside_the_defect_if_it_were_alone,_with_no_background_or_free_carriers,_as_a_point_charge_in_the_film's_calculated_static_permittivity_eV": -0.19, "mean_seconds_for_one_hole_on_16_vCPUs,_with_the_last_two_starting_from_r²SCAN's_orbitals": {"the start in PBEsol": 260, "r²SCAN": 415, "LAK": 509, "HSE06": 2919}, "run_times": ["r²SCAN ground state, with core levels and field gradients, in VASP, 2 runs (174 to 175 atoms): 596 to 802 s each on 16 vCPUs (AMD EPYC, Intel Xeon).", "single points with a core hole in r²SCAN, then LAK, then HSE06, in VASP, 3 runs (175 atoms): 3,952 to 4,334 s each on 16 vCPUs (AMD EPYC, Intel Xeon).", "LAK ground state, with core levels and field gradients, in VASP (175 atoms): 735 s on 16 vCPUs (Intel Xeon).", "HSE06 ground state, with core levels and field gradients, in VASP (175 atoms): 3,332 s on 16 vCPUs (AMD EPYC)."]}